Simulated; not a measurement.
{"formula": "EuCuOSe", "space_group": "P4/nmm", "property": "magnetic ground state among collinear orders", "method": {"name": "r²SCAN", "program": "dft", "known_error": "On compounds whose moments are Eu's in our tests, it told rightly whether a magnet has a net moment or is an antiferromagnet in 40 of 65, gave a net moment to 25 of the 51 antiferromagnets, and gave moments to all 6 that have no magnetic order. Its competing phases and elements may have used one too. Put on one zero, their energies agreed within 0.13 meV per atom in nine of ten, but about one magnetic run in fifty ended in another state."}, "notes": ["The moments are spins alone, and a site's is that within a sphere whose radius is about 0.4 of its atom's shortest bond.", "The polarisation is averaged over about 0.1 eV.", "r²SCAN can make the volume of a compound of divalent Eu 5% too small. It also binds trivalent Eu too weakly, by about 0.6 eV for each Eu atom beyond its usual error, in our test against measurement.", "r²SCAN can choose the wrong magnetic order in a metal."], "caution": "Some of these results are doubtful; see the notes after them.", "structure": {"origin_choice": 2, "cell": {"a": 3.964, "c": 8.943}, "sites": [["Eu", "2c", 0.25, 0.25, 0.3719], ["Cu", "2a", 0.75, 0.25, 0], ["O", "2b", 0.75, 0.25, 0.5], ["Se", "2c", 0.25, 0.25, 0.8338]], "relaxed_in": "r²SCAN", "starting_structure": "a calculated one from the Materials Project"}, "values": {"magnetic_order": "ferromagnetic", "kind_of_order_is_decided_in_this_method": false, "net_moment_μB_per_formula_unit": 6.18, "magnetisation_T": 1.02, "site_moments_μB": {"Eu": 6.14, "Cu": -0.05, "O": -0.1, "Se": -0.04}, "spin_polarisation_at_fermi_level_percent": 70, "list_of_orders": [{"order": "parallel spins", "energy_meV_per_magnetic_atom": 0}, {"order": "spins opposed in none of the Eu–Eu pairs at 3.62 Å and all at 7.22 Å", "energy_meV_per_magnetic_atom": 2.6}, {"order": "spins opposed in 1/4 of the Eu–Eu pairs at 3.62 Å and 3/4 at 7.22 Å", "energy_meV_per_magnetic_atom": 9.7}, {"order": "spins opposed in all of the Eu–Eu pairs at 3.62 Å and none at 7.22 Å", "energy_meV_per_magnetic_atom": 13.1}]}, "ground_state": {"method": "r²SCAN", "program": "dft", "energy_above_hull_meV_per_atom": 0}, "notes_on_the_results": {"notes": ["By their coarse meshes of k-points, the list's energies can be several meV off.", "Its Eu has a moment of about 6 μB, which marks it as trivalent, or nearly so. The real trivalent ion has no moment in its ground state, since its orbital moment, which is left out here, cancels its spin. r²SCAN also puts its one empty majority-spin 4f level at or just above the Fermi level, which closes any real gap or makes it far too narrow.", "The magnetic order is undecided, since the lowest states are too close to rank with confidence. One of them has opposed spins and no net moment, and the values are for another.", "This is the lowest state found from 13 collinear starts. The list's distances and energies, per Eu, are from rougher runs with fewer k-points, on the structure relaxed from parallel spins. With the full k-points, and relaxed only where that promised a gain, the best other state lies 2.6 meV per Eu higher. The list leaves out further states, from +16.2 up.", "It isn't a half-metal: the minority spin has a gap of 2.11 eV, but the Fermi level lies 0.23 eV below it. r²SCAN puts europium's filled 4f states too high, which often closes a gap, and then makes its magnetic order and spin polarisation unreliable. In that functional the crystal's electrons nearly fill whole bands, so the real one may well be a semiconductor."]}}